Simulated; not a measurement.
{"formula": "Hg2TeSe", "space_group": "R3m", "property": "relaxed structure and formation energy", "method": {"name": "r²SCAN+rVV10", "program": "our DFT code", "known_error": "On compounds with a large volume per atom in our tests, it missed measured formation enthalpies by 0.06 eV per atom and volumes by 1.7% on average. Its competing phases and elements may have used any of our builds. Put on one zero, their energies agreed within 0.13 meV per atom in nine of ten, but about one magnetic run in fifty ended in another state."}, "notes": ["A learned potential took the relaxation's first steps, and DFT finished it. No distortion of lower symmetry was looked for, except any that an order of spins or orbitals brings, so the crystal may be unstable against one.", "The values with spin–orbit coupling rest on a further run, with no atom moved. All the others leave it out. In our tests on six compounds, our DFT code and VASP differed by 0.01 eV per atom on average in the coupling's effect on the formation energy.", "The hull is built from a list of measured and predicted phases of these elements, in the same method. Most of those were relaxed by a learned potential and then loosely by DFT, which in a few left the potential's cell as it was.", "A label such as Hg1 counts that element's sites, in the structure's order.", "The relaxed crystal is itself among the listed phases, one from the Materials Project."], "caution": "Some of these results are doubtful; see the notes after them.", "structure": {"cell": {"a": 4.484, "c": 21.947}, "sites": [["Hg", "3a", 0, 0, 0], ["Hg", "3a", 0, 0, 0.4906], ["Te", "3a", 0, 0, 0.6192], ["Se", "3a", 0, 0, 0.1208]], "relaxed_in": "r²SCAN+rVV10", "before_relaxation": {"source": "a calculated one from the Materials Project", "space_group": "R3m", "cell": {"a": 4.521, "c": 22.112}, "sites": [["Hg", "3a", 0, 0, 0], ["Hg", "3a", 0, 0, 0.4914], ["Te", "3a", 0, 0, 0.6199], ["Se", "3a", 0, 0, 0.121]]}}, "values": {"formation_energy_eV_per_atom": -0.18, "energy_above_hull_meV_per_atom": 28, "cohesive_energy_eV_per_atom": 1.85, "band_gap_eV": 0.0, "states_at_fermi_level_per_eV_per_atom": 0.019, "unenhanced_sommerfeld_coefficient_mJ_per_K2_per_mol_of_atoms": 0.04, "density_g_per_cm3": 7.92, "volume_Å3_per_atom": 31.84, "magnetic_order": "none", "formation_energy_with_spin_orbit_eV_per_atom": -0.195, "band_gap_with_spin_orbit_eV": 0.0, "states_at_fermi_level_with_spin_orbit_per_eV_per_atom": 0.01, "dimensions_of_bonding": 3, "is_polar": true, "nearest_neighbours_Å": {"Hg–Se": 2.65, "Hg–Te": 2.79}, "neighbours": {"Hg1": "1 Se at 2.65 Å and 3 Te at 2.79 Å [HgSeTe₃ tetrahedron]", "Hg2": "3 Se at 2.71 Å and 1 Te at 2.82 Å [HgSe₃Te tetrahedron]", "Te": "4 Hg (3 at 2.79 and 1 at 2.82 Å)", "Se": "4 Hg (1 at 2.65 and 3 at 2.71 Å)"}, "lowest_mixture_of_other_formulas": [{"formula": "HgSe", "space_group": "P3_221", "share_of_atoms": 0.5, "formation_energy_eV_per_atom": -0.254, "structure_is_from": "the Materials Project"}, {"formula": "HgTe", "space_group": "F-43m", "share_of_atoms": 0.5, "formation_energy_eV_per_atom": -0.161, "structure_is_from": "the Materials Project"}], "energy_above_that_mixture_meV_per_atom": 28}, "notes_on_the_results": {"notes": ["The states at the Fermi level are averaged over about 0.1 eV. The mesh of k-points doesn't resolve so few, so they and the Sommerfeld coefficient are only rough.", "Through its 3 Te and 1 Se, Hg1 shares corners with 12 Hg (Hg–Se/Te–Hg 107 to 112°). Through its 1 Te and 3 Se, Hg2 shares corners with 12 Hg (Hg–Se/Te–Hg 107 to 112°).", "The formation energy is relative to solid Hg, trigonal Te and trigonal Se.", "Another structure of this formula, one from Alexandria in space group I-42d, lies 11 meV per atom below the crystal. That structure has a formation energy of −0.190 eV per atom and 31.8 Å³ per atom, and is listed with 8 atoms in its primitive cell. On its own mesh of k-points, that structure's gap is zero in r²SCAN+rVV10.", "The HgSe in the mixture lies 24 meV per atom below its usual form, which is in space group F-43m (COD 9000047).", "No lower state came from starting with parallel spins.", "Any gap is under 0.05 eV, as the valence and conduction bands touch or nearly do.", "With spin–orbit coupling it has no gap, as the valence and conduction bands overlap by at least 0.02 eV. Without it there is none, as they touch.", "Its bands, in r²SCAN+rVV10, touch or overlap only slightly, and that functional can close a real gap."]}, "run_times": {"relaxation_and_ground_state": ["Our DFT code, r²SCAN+rVV10 single point, 4 runs (4 atoms): from 8 s (64 k-points, spin-polarised) to 13 s (256 k-points, spin-polarised, light settings) on 4 vCPUs (AMD EPYC), summing to 42 s.", "Our DFT code, r²SCAN+rVV10 relaxation (4 atoms, 256 k-points, 4 steps): 14 s on 4 vCPUs (AMD EPYC).", "Our DFT code, r²SCAN+rVV10 relaxation (4 atoms, 1,728 k-points, 5 steps): 19 s on 16 vCPUs (AMD EPYC).", "Our DFT code, r²SCAN+rVV10 single point with band energies, 3 runs (4 atoms, 392 k-points): from 10 s (bands at 10 k-points) to 26 s (bands at 180 k-points) on 4 vCPUs (AMD EPYC), summing to 46 s.", "Our DFT code, r²SCAN+rVV10 single point with band energies (4 atoms, 392 k-points, bands at 663 k-points): 14 s on 16 vCPUs (AMD EPYC).", "Our DFT code, r²SCAN+rVV10 single point with density of states (4 atoms, 1,323 k-points): 12 s on 16 vCPUs (AMD EPYC).", "Our DFT code, r²SCAN+rVV10+SOC single point with density of states (4 atoms, 1,323 k-points): 81 s on 16 vCPUs (AMD EPYC).", "Our DFT code, r²SCAN+rVV10+SOC single point with band energies, 2 runs (4 atoms, 1,323 k-points): 21 s (bands at 11 k-points) and 30 s (with a search for the band edges over many further k-points) on 16 vCPUs (AMD EPYC).", "Together these used 54 vCPU-minutes."]}}